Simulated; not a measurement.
{"formula": "LaHf2Fe9", "space_group": "R-3m", "property": "Bader charges", "method": {"name": "r²SCAN, with Bader's analysis of the density", "program": "our DFT code", "known_error": "In our tests on over 100 crystals, our DFT code's and VASP's mean charges of an element differed by 0.01 e in the median, and by about 0.3 e at most, in perchlorates, where our DFT code's match a calculation with all the electrons."}, "notes": ["Sites are numbered by element in the order of the structure's list, and are given only where an element's atoms differ by 0.05 e or more.", "A Bader charge is not an oxidation state: in a salt it's usually smaller, and in an alloy it also counts how the atoms share the space.", "Our own script averages the atoms' charges, and gives any maximum of the density on a bond between two like atoms of a non-metal or metalloid to those atoms.", "Electrons between the atoms, as in an electride, count as an atom's unless the density has a maximum there.", "The values leave out spin–orbit coupling.", "The remaining notes are on the crystal's structure and ground state.", "r²SCAN puts the magnetic metals Cr, Fe and Co too low in energy beside many of their compounds, so one that has been made can seem unstable, most of all where that element is among its competing phases.", "r²SCAN can give a metal moments that are too large, or that the real one lacks, and can choose the wrong order."], "structure": {"cell": {"a": 5.048, "c": 24.253}, "sites": [["La", "3a", 0, 0, 0], ["Hf", "6c", 0, 0, 0.1435], ["Fe", "3b", 0, 0, 0.5], ["Fe", "6c", 0, 0, 0.333], ["Fe", "18h", 0.1656, 0.8344, 0.2471]], "relaxed_in": "r²SCAN", "starting_structure": "a guess, made by putting other elements into a known structure and scaling its cell"}, "values": {"mean_charges_e": {"La": 1.24, "Hf": 1.34, "Fe": -0.44}, "charges_of_unlike_sites_e": {"Fe1": -0.59, "Fe2": -0.23, "Fe3": -0.48}, "mean_basin_volumes_Å3": {"La": 19.5, "Hf": 14.8, "Fe": 14.4}}, "ground_state": {"method": "r²SCAN", "program": "our DFT code", "energy_above_hull_meV_per_atom": 66, "magnetic_order": "ferrimagnetic"}, "run_times": {"this_property": ["Our DFT code, r²SCAN single point with Bader charges (12 atoms, 500 k-points, spin-polarised): 49 s on 16 vCPUs (Intel Xeon)."]}}